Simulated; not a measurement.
{"formula": "V2CAs", "space_group": "P6_3/mmc", "property": "sound speeds, the Debye temperature, and rough estimates of the thermal conductivity", "method": {"name": "Christoffel's equation for sound, starting from the crystal as relaxed in PBE", "program": "dft", "run_in": "PBE", "by_quantity": ["Debye temperature, longitudinal speed of sound, transverse speed of sound: PBE, from the elastic constants"], "in_general": "The elastic constants, from strained cells in the ground state's own method, give the speeds and the Debye temperature. Cahill's model gives the conductivity of a glass, and Slack's formula a rough one for the crystal, with no scattering calculated and the anharmonicity guessed from Poisson's ratio. In our test on 51 measured crystals, with r²SCAN's elastic constants, Slack's was typically off by a factor of 2.6, either way. The ground state's own program gives the stresses. Our own scripts fit the elastic constants to them, and apply the published formulas."}, "structure": {"cell": {"a": 3.107, "c": 11.404}, "sites": [["V", "4f", "1/3", "2/3", 0.5908], ["C", "2a", 0, 0, 0], ["As", "2c", "1/3", "2/3", 0.25]], "relaxed_in": "PBE", "starting_structure": "a calculated one from the Materials Project"}, "values": {"longitudinal_sound_speed_of_a_polycrystal_in_km/s": 7.34, "shear_sound_speed_of_a_polycrystal_in_km/s": 4.18, "Debye_mean_of_the_sound_speeds_in_km/s": 4.61, "highest_sound_speed_in_any_direction_in_km/s": 7.76, "lowest_sound_speed_in_any_direction_in_km/s": 3.49, "acoustic_impedance_of_a_polycrystal_in_MRayl": 48.3, "Debye_temperature_from_the_elastic_constants_in_K": 601, "least_lattice_thermal_conductivity_at_300_K_by_Cahill's_model_in_W/(m_K)": 1.32, "lattice_thermal_conductivity_at_300_K_by_Slack's_formula_in_W/(m_K)": null}, "notes_on_the_results": {"notes": ["Sound, from the elastic constants by the DFT code's PBE: in a polycrystal 7.34 km/s lengthwise and 4.18 in shear, from a bulk modulus of 201 GPa, a shear modulus of 115 GPa and a density of 6.58 g/cm³. Its acoustic impedance is 48.3 MRayl.", "The three waves' speeds in km/s are 7.01, 4.92 and 3.99 along a; 6.88, 4.92 and 4.92 along c. Over all directions they range from 3.49 to 7.76.", "Debye temperature: 601 K, from a mean speed of 4.61 km/s, which is over the single crystal's directions and weights the slowest waves most.", "Cahill's model gives 1.32 W/(m K) at 300 K for the conductivity that its lattice would have as a glass, which is roughly the least that it could have.", "In PBE it is a metal, whose electrons carry and scatter heat, so Slack's estimate is left out."]}, "run_times": {"this_calculation": ["PBE relaxation in a fixed cell for the elastic constants, 4 runs (8 atoms, 2,904 k-points): from 8 s (3 steps) to 2.5 min (5 steps) on 16 vCPUs, summing to 3.7 min."]}}